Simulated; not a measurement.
{"formula": "Ca3Ga4Al7", "space_group": "C2/m", "property": "plasma frequency and Fermi velocity", "method": {"name": "r²SCAN", "program": "The DFT code and BoltzTraP2 26.3.1", "known_error": "In our tests on 28 metals, its plasma frequencies missed the measured ones by 13% in the median and were mostly too high, most of all in the magnets Fe and FeSn, at 1.7 and 2.6 times the measured."}, "notes": ["BoltzTraP2 interpolated the bands from 4456 irreducible k-points. The sums over the Fermi surface are at 300 K, without spin–orbit coupling. The plasma frequency is Drude's, unscreened. All electrons are taken to have one mean free path λ, which isn't calculated. Correlations that make electrons heavier are left out."], "structure": {"cell": {"a": 15.983, "b": 4.226, "c": 9.923, "beta": 125.48}, "sites": [["Ca", "2a", 0, 0, 0], ["Ca", "4i", 0.3133, 0, 0.3101], ["Ga", "4i", 0.1269, 0, 0.8445], ["Ga", "4i", 0.3426, 0, 0.7277], ["Al", "2c", 0, 0, 0.5], ["Al", "4i", 0.1564, 0, 0.4293], ["Al", "4i", 0.3257, 0, 0.9734], ["Al", "4i", 0.4938, 0, 0.7023]], "relaxed_in": "r²SCAN", "starting_structure": "a calculated one from the Alexandria database"}, "values": {"plasma_frequency_eV": 3.74, "rms_fermi_velocity_1e5_m_per_s": 6.63, "resistivity_times_mean_free_path_1e-16_ohm_m2": 25.0, "lowest_plasma_frequency_eV": 3.2, "highest_plasma_frequency_eV": 4.36, "resistivity_times_mean_free_path_along_best_axis_1e-16_ohm_m2": 18.7, "resistivity_times_mean_free_path_along_worst_axis_1e-16_ohm_m2": 31.7}, "ground_state": {"method": "r²SCAN", "program": "dft", "energy_above_hull_meV_per_atom": 35, "magnetic_order": "none"}, "notes_on_the_results": {"notes": ["The plasma frequency is 4.36 eV along b, 3.56 at 15° from a and 3.20 at 15° from the normal to the ab plane, with a root mean square of 3.74. On their own k-mesh, these sums have 0.24 states per eV and atom at the Fermi level.", "The resistivity times λ is 18.7 × 10⁻¹⁶ Ω m² along b, 28.4 at 4° from a and 31.7 at 4° from the normal to the ab plane, with a harmonic mean of 25.0."]}, "run_times": {"this_property": ["r²SCAN single point with band energies, 11 runs (14 atoms, 160 k-points): from 11 s (bands at 85 k-points) to 46 s (bands at 1,580 k-points) on 16 vCPUs (AMD EPYC), summing to 4.2 min.", "BoltzTraP2, band interpolation and Boltzmann transport, 4 runs (14 atoms): from 4 s (6 bands, 85 irreducible k-points) to 10 s (7 bands, 1,580 irreducible k-points) on 4 vCPUs (Intel Xeon), summing to 23 s.", "BoltzTraP2, band interpolation and Boltzmann transport (14 atoms, 7 bands, 4,456 irreducible k-points): 47 s on 32 vCPUs (Intel Xeon).", "Together these used 94 vCPU-minutes."]}}